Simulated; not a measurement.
{"formula": "MgCrB14", "space_group": "Imma", "property": "plasma frequency and Fermi velocity", "method": {"name": "r²SCAN", "program": "The DFT code and BoltzTraP2 26.3.1", "known_error": "In our tests on 28 metals, its plasma frequencies missed the measured ones by 13% in the median and were mostly too high, most of all in the magnets Fe and FeSn, at 1.7 and 2.6 times the measured."}, "notes": ["BoltzTraP2 interpolated the bands from 666 irreducible k-points. The sums over the Fermi surface are at 300 K, without spin–orbit coupling. The plasma frequency is Drude's, unscreened. All electrons are taken to have one mean free path λ, which isn't calculated. Correlations that make electrons heavier are left out.", "These are the figures of the magnetic order that is given, and can change much with that order.", "The remaining notes are on the crystal's structure and ground state.", "r²SCAN puts the magnetic metals Cr, Fe and Co too low in energy beside many of their compounds, so one that has been made can seem unstable, most of all where that element is among its competing phases.", "r²SCAN can give a metal moments that are too large, or that the real one lacks, and can choose the wrong order."], "structure": {"cell": {"a": 5.898, "b": 10.325, "c": 8.129}, "sites": [["Mg", "4e", 0, 0.25, 0.6504], ["Cr", "4c", 0.25, 0.25, 0.25], ["B", "8h", 0, 0.0883, 0.1722], ["B", "8h", 0, 0.1476, 0.3887], ["B", "8h", 0, 0.1668, 0.9681], ["B", "16j", 0.1578, 0.0619, 0.8359], ["B", "16j", 0.247, 0.0809, 0.0448]], "relaxed_in": "r²SCAN", "starting_structure": "a calculated one from the Alexandria database"}, "values": {"plasma_frequency_eV": 1.94, "rms_fermi_velocity_1e5_m_per_s": 3.19, "resistivity_times_mean_free_path_1e-16_ohm_m2": 45.4, "lowest_plasma_frequency_eV": 1.78, "highest_plasma_frequency_eV": 2.08, "resistivity_times_mean_free_path_along_best_axis_1e-16_ohm_m2": 41.0, "resistivity_times_mean_free_path_along_worst_axis_1e-16_ohm_m2": 51.1}, "ground_state": {"method": "r²SCAN", "program": "dft", "energy_above_hull_meV_per_atom": 68, "magnetic_order": "antiferromagnetic"}, "notes_on_the_results": {"notes": ["The plasma frequency is 2.08 eV along b, 1.95 along a and 1.78 along c, with a root mean square of 1.94. On their own k-mesh, these sums have 0.11 states per eV and atom at the Fermi level.", "The resistivity times λ is 41.0 × 10⁻¹⁶ Ω m² along a, 45.1 along b and 51.1 along c, with a harmonic mean of 45.4."]}, "run_times": {"this_property": ["r²SCAN single point with band energies, 5 runs (32 atoms, 360 k-points, spin-polarised): from 28 s (bands at 110 k-points) to 1.9 min (bands at 320 k-points) on 16 vCPUs, summing to 6.3 min.", "BoltzTraP2, band interpolation and Boltzmann transport, 3 runs (32 atoms, 8 bands): from 3 s (110 irreducible k-points) to 5 s (666 irreducible k-points) on 4 vCPUs (Intel Xeon), summing to 11 s.", "Together these used 1.7 vCPU-hours."]}}